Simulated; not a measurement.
{"formula": "Na2CaEuF8", "space_group": "I-4m2", "property": "Mössbauer parameters", "of": {"nucleus": "151Eu"}, "method": {"name": "r²SCAN", "program": "dft", "known_error": "In our tests its isomer shifts missed 26 measured ones by 1.3 mm/s on average, of a range of 14."}, "notes": ["The parameters are for atoms at rest. Velocities are for the γ ray of 21.54 keV. The coupling is eQVzz, for the ground level's tabulated quadrupole moment Q of +903 mb (Stone, IAEA, INDC(NDS)-0833, 2021).", "The isomer shift is against EuF₃, from the density at the nucleus by a straight line that is fitted to the measured shifts of 26 sites. It spreads the shifts of Eu(II) about half as widely again as they are measured. For Eu(III) it has held only in oxides and a fluoride. Beside Cl and Br, r²SCAN left that ion partly divalent, and its shift 4 mm/s too low. We haven't compared this nucleus's calculated couplings with measured ones.", "Spin–orbit coupling is left out, which can move the gradients at and beside Eu. In our tests it moved some heavy elements' by next to nothing, and Bi's in Bi₂Se₃ by over half.", "The gradients are those of the magnetic state, whose order, uneven filling of the orbitals or slight distortion can give a site a gradient or an asymmetry that the structure's symmetry forbids.", "The remaining notes are on the crystal's structure and ground state.", "r²SCAN puts Eu's filled 4f levels too high, which narrows the gap of a compound of divalent Eu or closes it, and its volume can be 5% too small. It also binds trivalent Eu too weakly, by about 0.6 eV for each Eu atom beyond its usual error, in our test against measurement.", "Beside the open 4f shell of trivalent Ce, Eu or Yb, the gap in r²SCAN usually opens at the 4f levels, and was 4 to 8 times too narrow in our tests on five oxides.", "r²SCAN can choose the wrong magnetic order, or give one to a crystal that really has none."], "caution": "The crystal's structure or ground state is in some doubt; see the notes after the results.", "structure": {"cell": {"a": 5.408, "c": 10.847}, "sites": [["Na", "2a", 0, 0, 0], ["Na", "2c", 0, 0.5, 0.25], ["Ca", "2b", 0, 0, 0.5], ["Eu", "2d", 0, 0.5, 0.75], ["F", "16j", 0.2355, 0.2576, 0.628]], "relaxed_in": "r²SCAN", "starting_structure": "a calculated one from the Alexandria database"}, "values": {"sites": {"Eu": {"isomer_shift_mm_per_s": 8.7, "quadrupole_coupling_mm_per_s": null}}}, "ground_state": {"method": "r²SCAN", "program": "dft", "energy_above_hull_meV_per_atom": 6, "magnetic_order": "ferromagnetic", "kind_of_order_is_decided_in_this_method": false}, "notes_on_the_results": {"notes": ["At Eu the calculation gives a quadrupole coupling eQVzz of −12.17 mm/s, from Vzz = −9.68 along c and η = 0.15, with Vzz in 10²¹ V/m².", "No quadrupole coupling is given as a value, since the f shell isn't half full, and this calculation can't be relied on for which of its orbitals are filled.", "No hyperfine field is given, since in our tests at Eu and Gd its contact part was 3 to 8 times the whole measured field.", "The remaining notes are on the crystal's structure and ground state.", "Its Eu has a moment of about 6 μB, which marks it as trivalent, or nearly so. The real trivalent ion has no moment in its ground state, since its orbital moment, which is left out here, cancels its spin. r²SCAN also puts its one empty majority-spin 4f level at or just above the Fermi level, which closes any real gap or makes it far too narrow.", "The magnetic order is undecided, since the lowest states are too close to rank with confidence.", "A distortion to a lower symmetry strains the crystal by up to 0.3% and shifts atoms by up to 0.04 Å, which is averaged out in the structure that is given."]}, "run_times": {"this_property": ["r²SCAN single point with electric field gradients, 2 runs (12 atoms, spin-polarised): 21 s (600 k-points) and 1.7 min (1,152 k-points) on 16 vCPUs."]}}